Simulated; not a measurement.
{"formula": "ZrSi2", "space_group": "Cmcm", "property": "dilute substitutional solute", "of": {"solute": "Ni"}, "method": {"name": "r²SCAN supercell, relaxed in a fixed cell and corrected for its strain", "program": "dft", "known_error": "In pure non-magnetic metals, plain r²SCAN missed 22 measured heats of solution by 0.13 eV on average and up to 0.5, 32 changes of volume by 0.6 Å³ and up to 3.8, with transition metals' the worst, and 18 bindings with a vacancy by 0.07 eV and up to 0.2, and all three heats at saturation were 0.3 to 0.7 eV too high; no compound was checked."}, "notes": ["One atom of Ni took the place of one of Si or Zr in a supercell of 54 atoms that repeats every 9.3 Å, and the atoms were relaxed in the fixed cell. Each of three unlike sites was calculated.", "No site between the atoms was calculated. Each relaxation kept its starting symmetry, so a lower form with less would have been missed. Zero-point motion and the entropy of vibrations are left out.", "An element's sites are numbered in the order in which the structure lists them."], "structure": {"cell": {"a": 3.687, "b": 14.87, "c": 3.666}, "sites": [["Zr", "4c", 0, 0.1059, 0.25], ["Si", "4c", 0, 0.4483, 0.25], ["Si", "4c", 0, 0.7497, 0.25]], "relaxed_in": "r²SCAN", "starting_structure": "a measured one from the Crystallography Open Database"}, "values": {"replaces": "Si", "site": ["Si", "4c", 0, 0.4483, 0.25], "heat_of_solution_from_its_element_eV": 0.05, "chemical_potential_of_the_replaced_atom_for_that_heat_from_its_element_eV": -0.01, "heat_of_solution_at_saturation_eV": 1.2, "change_of_volume_Å3_per_solute_atom": -0.8}, "ground_state": {"method": "r²SCAN", "program": "dft", "energy_above_hull_meV_per_atom": 0, "magnetic_order": "none"}, "notes_on_the_results": {"notes": ["Its heat of solution on Si1 is 0.05 eV, counted from ferromagnetic fcc Ni (space group Fm-3m). That is for the growth of the host that favours the solute most, with a chemical potential, counted from the element at 0 K, of −0.01 eV for Si, in equilibrium with solid ZrSi from the Materials Project. It would be 0.22 eV on Si2 and 1.01 eV on Zr, in the growth that favours each. At saturation the heat on Si1 is 1.20 eV, with chemical potentials, counted from the elements at 0 K, of −1.15 eV for Ni and −0.01 eV for Si, in equilibrium with solid ZrSi from the Materials Project and solid ZrNiSi₃ from Alexandria. That heat depends on how stable solid ZrNiSi₃ really is, for which only a predicted structure was used. The higher that is, the less dissolves.", "Relaxing moves the nearest atoms: 2 Si by 0.16 Å inwards on average; 4 Zr by 0.01 Å outwards on average. By the cell's stress and the host's bulk modulus, each atom of Ni would shrink the crystal by 0.8 Å³, or 5% of a mean atom's volume. The Ni has next to no moment."]}, "run_times": {"this_property": ["Choice of a supercell: 2 s on 16 vCPUs (Intel Xeon).", "r²SCAN single point, 3 runs (6 atoms, 1,728 k-points): 17 to 21 s each on 4 vCPUs (AMD EPYC), summing to 55 s.", "r²SCAN single point, 6 runs (54 atoms): from 29 s (16 k-points, spin-polarised) to 2.4 min (192 k-points) on 16 vCPUs (AMD EPYC), summing to 7.6 min.", "r²SCAN relaxation in a fixed cell, 12 runs (54 atoms, 16 k-points): from 20 s (4 steps) to 89 s (spin-polarised, 8 steps) on 16 vCPUs (AMD EPYC), summing to 9.2 min.", "Together these used 4.6 vCPU-hours.", "Its runs, timed or not, include those on the perfect crystal, but not any shared ones behind its elements' energies and its competing phases."]}}